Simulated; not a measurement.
{"formula": "Cs2SiF6", "space_group": "Fm-3m", "property": "elastic stiffness", "method": {"name": "r²SCAN, from the stresses under strains of about 1% with the atoms relaxed, at 0 K", "program": "our DFT code", "known_error": "In our tests of r²SCAN on semiconductors and insulators without moments, the bulk modulus was typically 6% from the measured one (167 crystals), and the shear modulus 4%, mostly too high (57)."}, "notes": ["The constants are the independent ones, in Voigt's notation.", "The first three moduli are a polycrystal's, as Hill's means of Reuss's and Voigt's bounds, and they give the sound speeds and the Debye temperature. The hydrostatic bulk modulus is a single crystal's, in the limit of zero pressure. The minimum conductivity is Cahill's estimate of what vibrations alone would carry in the same solid fully disordered, at high temperature, and isn't the crystal's.", "An elastically stable crystal can still have unstable vibrations.", "The remaining notes are on the crystal's structure and ground state.", "The gap of a halide in r²SCAN is typically 25 to 35% too narrow, by our tests."], "caution": "The crystal's structure or ground state is in some doubt; see the notes after the results.", "structure": {"cell": {"a": 8.885}, "sites": [["Cs", "8c", 0.25, 0.25, 0.25], ["Si", "4a", 0, 0, 0], ["F", "24e", 0.1913, 0, 0]], "relaxed_in": "r²SCAN", "starting_structure": "a measured one from the Crystallography Open Database"}, "values": {"bulk_modulus_GPa": 19.9, "shear_modulus_GPa": 7.2, "young_modulus_GPa": 19.2, "poisson_ratio": 0.34, "elastically_stable": true, "elastic_constants_GPa": {"C11": 29.0, "C12": 15.3, "C44": 7.3}, "density_g_per_cm3": 3.86, "hydrostatic_bulk_modulus_GPa": 19.9, "bulk_modulus_bounds_GPa": [19.9, 19.9], "shear_modulus_bounds_GPa": [7.2, 7.2], "universal_anisotropy_index": 0.0, "bulk_over_shear_modulus": 2.78, "young_moduli_along_x_y_z_GPa": [18.4, 18.4, 18.4], "linear_compressibilities_along_x_y_z_per_TPa": [16.8, 16.8, 16.8], "longitudinal_sound_speed_km_per_s": 2.76, "transverse_sound_speed_km_per_s": 1.36, "mean_sound_speed_km_per_s": 1.53, "debye_temperature_K": 169, "minimum_lattice_thermal_conductivity_W_per_m_K": 0.42}, "ground_state": {"method": "r²SCAN", "program": "our DFT code", "energy_above_hull_meV_per_atom": 0, "magnetic_order": "none"}, "notes_on_the_results": {"notes": ["The remaining notes are on the crystal's structure and ground state.", "Only estimates put some other structures of this formula higher, so one may still be lower. They rest partly on a stored DFT result in VASP's r²SCAN, shifted by a fit to the scale of our DFT code's r²SCAN, and partly on a structure that a learned potential relaxed, and DFT didn't."]}, "run_times": {"this_property": ["Our DFT code, r²SCAN relaxation in a fixed cell for the elastic constants, 3 runs (9 atoms, 5×5×5 k-mesh): from 8 s (1 step) to 22 s (4 steps) on 4 vCPUs (AMD EPYC), summing to 40 s."]}}